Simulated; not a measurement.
{"material": "amorphous In₄₆Al₃₅Sn₁₁Zn₈ oxide", "nominal_atomic_percent": {"Al": 13.92, "In": 18.29, "O": 60.24, "Sn": 4.37, "Zn": 3.18}, "how_its_cells_were_made": "The learned potential PET-MAD-S 1.6 cooled 6 melts of about 99 atoms (starting temperature 3400 to 3700 K) at 76 to 82 K/ps, with its pressure corrected to DFT's, to 45% of their starting temperature, and then to 300 K in a few ps. VASP, in r²SCAN+rVV10 without spin, then relaxed each glass's atoms and volume at 0 K. Springs kept the hot anions from pairing. So fast a quench leaves more disorder than a real glass has, and the composition may really crystallise or unmix.", "cell": "Number 4 of 6. One cell's values scatter about the glass's.", "atoms_in_the_cell": {"Al": 13, "In": 19, "O": 60, "Sn": 4, "Zn": 4}, "structure": {"method": "A learned potential's quench, last relaxed in r²SCAN+rVV10 by our DFT code.", "cubic_cell_side_angstrom": 10.807, "positions_angstrom": {"Al": [[6.64, 1.9, 9.77], [0.42, 5.39, 6.95], [7.63, 7.36, 3.65], [3.64, 2.57, 8.74], [10.19, 5.53, 1.91], [1.01, 1.81, 6.67], [9.78, 10.54, 8.04], [0.72, 9.58, 10.33], [9.55, 0.6, 5.01], [3.97, 2.04, 0.49], [7.86, 7.07, 0.24], [1.44, 10.12, 4.86], [8.34, 10.12, 0.14]], "In": [[1.8, 7.23, 1.45], [10.23, 9.32, 2.46], [10.34, 7.19, 4.85], [3.7, 4.72, 2.06], [7.14, 0.98, 2.42], [3.9, 8.68, 9.67], [8.93, 2.78, 7.4], [5.3, 7.36, 1.62], [6.21, 1.87, 6.11], [9.0, 3.71, 4.2], [7.37, 9.59, 5.46], [3.58, 3.98, 6.32], [3.83, 10.55, 6.73], [3.04, 7.2, 4.83], [5.99, 5.2, 9.03], [10.24, 5.1, 9.82], [6.29, 4.99, 4.88], [5.44, 7.42, 6.81], [3.87, 1.76, 3.6]], "O": [[7.29, 8.69, 10.5], [5.71, 10.73, 5.89], [2.95, 10.67, 4.15], [5.0, 3.19, 1.38], [8.86, 8.54, 4.22], [9.22, 10.39, 6.4], [6.84, 5.74, 7.23], [10.14, 4.32, 7.83], [1.99, 5.44, 5.99], [8.79, 6.56, 9.56], [1.68, 0.17, 6.4], [7.15, 0.85, 0.25], [8.11, 5.72, 4.12], [10.27, 6.97, 6.94], [3.84, 8.02, 3.02], [6.34, 7.81, 4.75], [7.37, 7.59, 1.97], [1.94, 2.83, 5.47], [5.3, 0.29, 3.01], [3.23, 0.96, 1.6], [6.3, 6.06, 0.14], [4.88, 9.99, 8.51], [4.13, 4.28, 8.42], [4.23, 1.93, 7.13], [1.25, 5.86, 8.58], [10.03, 9.18, 0.34], [10.19, 2.15, 5.61], [4.86, 1.76, 9.79], [7.91, 0.8, 4.47], [4.55, 9.11, 0.75], [10.51, 5.01, 5.25], [4.54, 5.78, 5.61], [7.16, 1.97, 8.05], [5.0, 3.14, 4.83], [10.57, 4.08, 2.85], [1.93, 2.51, 8.08], [7.62, 3.07, 2.65], [1.59, 9.25, 1.86], [5.64, 5.4, 2.71], [0.2, 9.45, 8.6], [2.24, 5.88, 3.26], [10.22, 3.14, 10.45], [2.6, 3.28, 2.98], [1.92, 8.24, 10.12], [4.56, 6.9, 8.78], [7.63, 3.43, 5.75], [8.58, 10.42, 1.91], [10.51, 7.09, 2.73], [3.67, 8.46, 6.4], [3.48, 6.17, 0.58], [6.95, 3.63, 10.18], [1.38, 0.36, 10.39], [7.23, 8.48, 7.3], [0.0, 10.7, 4.02], [1.26, 8.37, 4.89], [8.5, 10.58, 9.19], [2.72, 2.93, 10.4], [10.51, 1.39, 8.04], [8.63, 5.44, 1.11], [0.57, 5.74, 0.64]], "Sn": [[0.89, 2.11, 9.79], [1.31, 4.28, 4.18], [3.57, 9.93, 2.32], [6.85, 4.33, 1.3]], "Zn": [[3.0, 5.72, 9.42], [6.79, 9.6, 8.83], [8.41, 6.95, 7.7], [0.75, 7.71, 8.36]]}}, "density": {"method": "The volume that VASP's r²SCAN+rVV10 gave after the learned potential's quench.", "known_error": "It was 4% from the measured density (root mean square) in 45 oxide glasses and dense films.", "g_per_cm3": 5.56}, "thermal_conductivity": {"method": "Calculated by the harmonic theory of Allen and Feldman, in r²SCAN+rVV10 without spin, by our plane-wave PAW DFT code. That relaxed the cell's atoms again at its volume, to 0.003 eV/Å, and found its force constants by perturbation theory, at 500 eV and Γ. They were interpolated to 4×4×4 wavevectors, with the long-ranged forces of the Born charges. A mode's diffusivity sums its couplings to the others by the heat flux, and we gave that sum's delta function a Gaussian's standard deviation of 1.2 meV, which is four spacings of the lower half of the modes. The modes have Bose–Einstein statistics, and the structure is frozen at every temperature. Anharmonicity, the long free paths of sound waves, any electrons' heat and a film's interfaces are left out.", "known_error": "It usually reads low, and it failed its check on films. For about 55 bulk oxide glasses at room temperature, it gave a median 0.8 of the measured value, and 0.65 to 1.1 for eight in ten. About a quarter of those were measured as diffusivities, which we multiplied by our own heat capacities. For 19 oxide and nitride films the median was 0.8 too, but that range was 0.5 to 1.6, and it predicted the changes between one laboratory's films no better than assuming none. In–Zn and In–Ga–Zn oxides read 0.45 to 0.75, and no oxide of Hf or Zr could be checked. Other temperatures are nearly unchecked, and the cold values can be much lower still, as Si₃N₄'s was at 100 K.", "at_300_k_w_per_m_k": 0.753, "along_x_y_and_z_at_300_k_w_per_m_k": [0.774, 0.699, 0.785], "by_temperature_w_per_m_k": {"100 K": 0.391, "150 K": 0.53, "200 K": 0.63, "250 K": 0.702, "300 K": 0.753, "400 K": 0.816, "500 K": 0.851, "600 K": 0.872}}, "dielectric_response": {"method": "Perturbation theory in r²SCAN+rVV10 by our DFT code, on a shifted 2×2×2 mesh, with the ions' part from the harmonic modes at Γ. One soft mode can dominate that part in a cell.", "known_error": "These weren't themselves checked against measurements. In 356 oxide cells both constants were a median 2% above those of a method in VASP, whose static constant erred by about 25% against measured oxides. That one was 1.6 to 1.8 times too high for five of nine films with much La or Zr, and only 0.4 to 0.6 of the four highest measured constants, those of Nb₂O₅, SrTa₂O₆, LaLuO₃ and a bismuth borate.", "electronic_dielectric_constant": 3.79, "static_dielectric_constant": 14.1, "mean_born_charges_e": {"Al": 2.78, "In": 3.19, "O": -2.01, "Sn": 3.87, "Zn": 2.11}}, "run_times": ["r²SCAN+rVV10 relaxation, perturbation theory with a field and Allen–Feldman sums in our DFT code (100 atoms): 495 s on 16 vCPUs (AMD EPYC)."]}